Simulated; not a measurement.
{"formula": "Na2VSiO4(CO3)", "space_group": "P2_1/m", "property": "refractive index and optical absorption", "method": {"name": "r²SCAN+U by independent particles, moved to HSE06's gap, without excitons, local fields, phonons or spin–orbit coupling", "program": "dft", "known_error": "We have no test on magnets, and in our tests on 54 other crystals with direct gaps over 1.2 eV, it missed the refractive index measured below the gap by 3% on average."}, "notes": ["The onsets share the error of HSE06's gap. In our tests on seven magnetic oxides of Ti or V, HSE06's gap was 0.9 to 2.2 eV wider than the measured one.", "Coordinates of k are in the reciprocal axes of the conventional cell.", "The remaining notes are on the crystal's structure and ground state.", "r²SCAN+U can choose the wrong magnetic order, or give one to a crystal that really has none.", "A U can give moments to a compound with one d electron that really has none, as it does the metal SrVO₃, and VO₂, whose ions really pair."], "caution": "Some of these results are doubtful; see the notes after them.", "structure": {"cell": {"a": 5.296, "b": 6.536, "c": 8.883, "beta": 92.44}, "sites": [["Na", "4f", 0.2319, 0.001, 0.2797], ["V", "2e", 0.2029, 0.25, 0.8581], ["Si", "2e", 0.7289, 0.25, 0.0683], ["C", "2e", 0.2782, 0.25, 0.5831], ["O", "2e", 0.0541, 0.25, 0.6367], ["O", "2e", 0.3227, 0.25, 0.4469], ["O", "2e", 0.4241, 0.25, 0.0201], ["O", "2e", 0.456, 0.25, 0.6904], ["O", "2e", 0.8724, 0.25, 0.9072], ["O", "4f", 0.1984, 0.5468, 0.838]], "relaxed_in": "r²SCAN+U (U = 1 eV on V)", "starting_structure": "a calculated one from the Materials Project"}, "values": {"refractive_index_at_long_wavelengths": 1.69, "electronic_permittivity": 2.86, "refractive_index_at_589_nm": 1.73, "refractive_index_at_589_nm_by_polarisation": {"along b": 1.69, "at 33° from c": 1.74, "at 35° from a": 1.76}, "birefringence_at_long_wavelengths": 0.074, "birefringence_at_589_nm": 0.074, "abbe_number": 18, "onset_of_direct_absorption_at_1_per_μm_eV": 3.03, "onset_above_band_gap_eV": 0.14, "onset_of_direct_absorption_at_10_per_μm_eV": 4.67, "direct_absorption_at_589_nm_per_μm": 0, "efficiency_of_an_ideal_solar_cell_0.5_μm_thick_by_direct_absorption_percent": 3.5}, "ground_state": {"method": "r²SCAN+U", "program": "dft", "energy_above_hull_meV_per_atom": 46, "magnetic_order": "ferromagnetic", "kind_of_order_is_decided_in_this_method": false}, "notes_on_the_results": {"notes": ["Every transition is moved up by 1.65 eV, which makes the least direct gap 3.03 eV, as in HSE06. The band gap in HSE06 is 2.89 eV, and without phonons nothing is absorbed between the two.", "The transition across r²SCAN+U's least direct gap, at a point near k = (0.23, 0, −0.31), is weak: its Kane energy 2|p|²/m is 0.04 eV, as a mean over polarisations. No transition at that point up to 3.0 eV higher has a mean Kane energy of 1 eV.", "Some polarisation reaches 1 per μm at 3.03 eV, and at 3.15 eV all of them do, a spread of 0.12 eV. The first polarisation lies at 15° from a and the last at 35° from c, 67° apart.", "Up to 10 eV, the mean ε₂, smoothed by 0.1 eV, has 5 peaks, of which the lowest in energy and the most prominent are 0.53 at 3.2 eV, 1.2 at 5.4 eV, 2.6 at 6.6 eV and 2.8 at 7.3 eV.", "Sunlight (AM1.5G) offers 2.5 mA/cm² above the band gap of 2.89 eV, of which a film 500 nm thick on a mirror, with no reflection at its front, absorbs 1.5 by direct transitions. With only the radiative loss of a perfect absorber with that gap, a film's efficiency would be 3.5%. That is as uncertain as the absorption near the edge.", "The shift exceeds the gap that it corrects, so the strength of the absorption near the edge is uncertain. Where that absorption is strong, the index is uncertain too, even at long wavelengths. In a magnet one shift for all transitions is crude, and those within an ion's own shell, which colour many such crystals, are missing.", "The remaining notes are on the crystal's structure and ground state.", "The magnetic order is undecided, since the lowest states are too close to rank with confidence."]}, "run_times": {"this_property": ["HSE06 single point with band energies (24 atoms, 24 k-points, bands at 6 k-points, spin-polarised): 85 s on 16 vCPUs (Intel Xeon).", "r²SCAN+U single point with independent-particle optics (24 atoms, 140 k-points, 160 bands, k·p interpolation between the k-points, spin-polarised): 1.8 min on 16 vCPUs (Intel Xeon).", "r²SCAN+U single point with independent-particle optics (24 atoms, 140 k-points, 1 k-point for the optics, 41 empty bands, spin-polarised): 72 s on 16 vCPUs (Intel Xeon).", "Together these used 71 vCPU-minutes."]}}